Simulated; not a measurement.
{"formula": "In6WO12", "space_group": "R-3", "property": "surface energy and band edges", "of": {"face": "(1 1 -2 0)", "termination": "In, with O at 0.23 Å, O at 0.61 Å, In at 0.87 Å and O at 1.08 Å beneath it as cut"}, "method": {"name": "r²SCAN on a slab, with HSE06 for the band edges that are marked so", "program": "dft", "known_error": "In our tests on ten faces, ionisation energies were on average 0.4 eV off in HSE06 and 0.8 in r²SCAN, and up to 1.1 and 1.7 too low (MgO), and seven faces' affinities 0.3 and 0.4 eV off on average, and up to 0.9 and 1.2; the surface energy is untested."}, "notes": ["The band edges are the crystal's own, and leave out the face's states in the gap.", "The slab is bare and stoichiometric. A learned potential (PET-OMat) chose its cut and starting positions, from which r²SCAN relaxed it, with its middle held. A reconstruction may have been missed.", "The values leave out spin–orbit coupling.", "The remaining notes are on the crystal's structure and ground state.", "The gap in r²SCAN is typically 20 to 30% too narrow, by our tests."], "structure": {"cell": {"a": 9.518, "c": 8.95}, "sites": [["In", "18f", 0.0331, 0.2493, 0.6442], ["W", "3a", 0, 0, 0], ["O", "18f", 0.0167, 0.1766, 0.8813], ["O", "18f", 0.0193, 0.2186, 0.3945]], "relaxed_in": "r²SCAN", "starting_structure": "a measured one from the Crystallography Open Database", "slab": {"atoms": 95, "thickness_A": 23.8, "surface_cell": {"a": 6.25, "b": 8.11, "gamma": 104.1}}}, "values": {"surface_energy_J_per_m2": 1.15, "ionisation_energy_eV": 6.14, "electron_affinity_eV": 3.43, "ionisation_energy_hse06_eV": 6.8, "electron_affinity_hse06_eV": 3.1, "gap_at_face_eV": 2.54, "empty_surface_states_below_conduction_bottom_eV": 0.16, "tensile_surface_stress_averaged_over_directions_N_per_m": 0.5, "outer_atoms_move_out_from_slab_middle_A": {"In": -0.53}}, "ground_state": {"method": "r²SCAN", "program": "dft", "energy_above_hull_meV_per_atom": 7, "magnetic_order": "none"}, "notes_on_the_results": {"notes": ["The cut breaks 16.3 In–O (2.11 to 2.29 Å) bonds per nm², besides 8.1 In–O (2.82 Å) contacts, for the two new faces together."]}, "run_times": {"this_property": ["The learned potential PET-OMat, first guess at the structure, which DFT may not use (19 atoms): 6 s on 4 vCPUs (AMD EPYC).", "The learned potential PET-OMat, screening and relaxations of candidate slabs, 3 runs (at most 128 atoms): from 2.0 min (1 face) to 8.5 min (14 faces) on 16 vCPUs (AMD EPYC), summing to 13 min.", "r²SCAN relaxation in a fixed cell, 6 runs (cell with vacuum): from 96 s (38 atoms, 9 k-points, 10 steps) to 6.0 min (95 atoms, 6 k-points, 7 steps) on 16 vCPUs (AMD EPYC), summing to 18 min.", "r²SCAN single point, 8 runs (cell with vacuum): from 15 s (76 atoms, 4 k-points) to 93 s (95 atoms, 12 k-points) on 16 vCPUs, summing to 5.6 min.", "r²SCAN single point, 4 runs: from 6 s (19 atoms, 4×4×4 k-mesh) to 16 s (38 atoms, 4 k-points, cell with vacuum) on 4 vCPUs (AMD EPYC), summing to 42 s.", "r²SCAN single point with band energies, 3 runs (cell with vacuum): from 61 s (57 atoms, 16 k-points, bands at 20 k-points) to 4.6 min (95 atoms, 12 k-points, bands at 20 k-points) on 16 vCPUs (AMD EPYC), summing to 9.4 min.", "r²SCAN single point with band energies (19 atoms, 54 k-points, bands at 1 k-point): 6 s on 4 vCPUs (AMD EPYC).", "HSE06 single point, 4 runs: from 39 s (19 atoms, 54 k-points) to 9.1 min (76 atoms, 4 k-points, cell with vacuum) on 16 vCPUs, summing to 24 min.", "Together these used 19 vCPU-hours.", "These runs were for 3 cuts of its faces together."]}}